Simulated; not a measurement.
{"formula": "Bi12SiO20", "space_group": "I23", "property": "piezoelectric response", "method": {"name": "r²SCAN, from the Berry phases and stresses of strained cells, the Born charges and the vibrations at Γ, at 0 K", "program": "dft", "known_error": "In our tests of r²SCAN on three crystals like wurtzite, d₃₃ was 2 to 20% from the measured one, and a soft crystal's coefficients, or those whose electrons' and atoms' parts largely cancel, can be much further off."}, "notes": ["The coefficients are the independent ones of one domain, in Voigt's notation, with x along a and y in the plane of a and b. e is for a held strain, and d for a free crystal.", "The values leave out spin–orbit coupling.", "The remaining notes are on the crystal's structure and ground state.", "With spin–orbit coupling a gap in r²SCAN is usually too narrow, so it needn't be nearer the real one than the gap without."], "caution": "The crystal's structure or ground state is in some doubt; see the notes after the results.", "structure": {"cell": {"a": 10.147}, "sites": [["Bi", "24f", 0.0162, 0.1759, 0.3178], ["Si", "2a", 0, 0, 0], ["O", "8c", 0.1972, 0.1972, 0.1972], ["O", "8c", 0.4061, 0.4061, 0.4061], ["O", "24f", 0.0136, 0.3667, 0.7503]], "relaxed_in": "r²SCAN", "starting_structure": "a measured one from the Crystallography Open Database"}, "values": {"largest_longitudinal_e_C_per_m2": 1.58, "largest_longitudinal_d_pC_per_N": 34.4, "largest_shear_d_pC_per_N": 59.6, "size_of_hydrostatic_d_pC_per_N": 0.0, "largest_longitudinal_g_mV_m_per_N": 76.4, "largest_thickness_coupling_k2_percent": 6.6, "largest_shear_thickness_coupling_k2_percent": 18.1, "largest_clamped_film_e31f_C_per_m2": 1.96, "largest_harvesting_figure_GPa": 9.5, "e_C_per_m2": {"e14": 1.37}, "d_pC_per_N": {"d14": 59.6}, "elastic_constants_GPa": {"C11": 131, "C12": 31.0, "C44": 22.9}}, "measured": ["Measured: C11 129 GPa (sillenite).", "Measured: C11 128 GPa (295 K).", "Measured: C11 128 GPa (cubic, single crystal).", "Measured: C12 29.7 GPa (cubic, single crystal, 298 K).", "Measured: C44 24.7 GPa (cubic, single crystal, 298 K).", "Measured: C44 25 GPa (295 K, piezoelectric resonance).", "Measured: piezoelectric coefficient d14 40 pC/N (cubic, single crystal).", "Measured: piezoelectric coefficient d14 40.5 pC/N (sillenite, single crystal).", "Measured: piezoelectric coefficient e14 1 C/m² (cubic, single crystal)."], "ground_state": {"method": "r²SCAN", "program": "dft", "energy_above_hull_meV_per_atom": 0, "magnetic_order": "none"}, "notes_on_the_results": {"notes": ["The longitudinal e is largest in size along [111], at +1.58 C/m². Of that, +0.09 comes from the electrons with the atoms held, and +1.49 from the atoms' shifts.", "A plate's most nearly longitudinal thickness vibration has a coupling k² of up to 6.6%, with the plate's normal along [111]. Along it, the static permittivity with the cell held is 41.7, and the stiffness against stretching is 95 GPa. A shear thickness vibration's k² is up to 18.1%, with the normal along (x, y, z) = (0.71, 0.00, 0.71).", "In a film that its substrate holds in the plane, the transverse coefficient e₃₁,f, which is the charge on its faces for a stretch in the plane, is up to 1.96 C/m² in size, with the film's normal along (x, y, z) = (0.40, 0.40, 0.82). The harvesting figure e₃₁,f²/ε is up to 9.5 GPa, with the normal along (x, y, z) = (0.40, 0.40, 0.82), where the film's relative permittivity is 45.5.", "In size, the largest longitudinal d is 34.4 pC/N, along [111]. The largest voltage coefficient g of a plate with electrodes on its faces, which is d over the free crystal's permittivity, both along its normal, is 76.4 mV m/N, along [111]. The largest shear coefficient of any cut is 59.6 pC/N in size, with the field along [001], and the shear in the plane normal to the field. The crystal isn't polar, so an equal pressure on all sides gives no polarisation.", "The remaining notes are on the crystal's structure and ground state.", "The ground state's band edges weren't searched for again with spin–orbit coupling, so its gap with that may be too wide.", "Without spin–orbit coupling, a wide gap in r²SCAN of an oxide of Bi is typically within about 10% of the measured edge of absorption."]}, "run_times": {"this_property": ["r²SCAN DFPT Γ-point phonons, permittivity and Born charges with their ground state (33 atoms, 3×3×3 k-mesh, 4×4×4 k-mesh for the field's response in a reduced basis): 28 min on 16 vCPUs (AMD EPYC).", "r²SCAN single point with Berry-phase polarisation, 3 runs (33 atoms, 3×3×3 k-mesh): 89 s to 4.9 min each on 4 vCPUs, summing to 9.4 min.", "Together these used 8.1 vCPU-hours."]}}